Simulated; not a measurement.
{"formula": "K3SbSe4", "space_group": "R3c", "property": "Mössbauer parameters", "of": {"nucleus": "121Sb"}, "method": {"name": "r²SCAN+rVV10", "program": "dft", "known_error": "In our tests its isomer shifts missed 16 measured ones by 0.5 mm/s on average, and its quadrupole couplings missed 83 measured ones of various elements, three of them Sb's, by 10% in the median."}, "notes": ["The parameters are for atoms at rest. Velocities are for the γ ray of 37.13 keV. The coupling is eQVzz, for the ground level's tabulated quadrupole moment Q of −543 mb (Stone, IAEA, INDC(NDS)-0833, 2021).", "The isomer shift is against InSb, from the density at the nucleus by a straight line that is fitted to the measured shifts of 16 sites. In our tests that line put InSb itself at +0.47 mm/s, and not at zero. How well it ranks similar crystals hasn't been tested.", "Spin–orbit coupling is left out, which can move the gradients at and beside Sb. In our tests it moved some heavy elements' by next to nothing, and Bi's in Bi₂Se₃ by over half.", "The remaining notes are on the crystal's structure and ground state.", "The gap in r²SCAN+rVV10 is typically 20 to 30% too narrow, by our tests."], "structure": {"cell": {"a": 11.426, "c": 13.335}, "sites": [["K", "18b", 0.0058, 0.4723, 0], ["Sb", "6a", 0, 0, 0.0069], ["Se", "6a", 0, 0, 0.3202], ["Se", "18b", 0.0951, 0.5296, 0.735]], "relaxed_in": "r²SCAN+rVV10", "starting_structure": "a measured one from the Crystallography Open Database"}, "values": {"sites": {"Sb": {"isomer_shift_mm_per_s": 1.64, "quadrupole_coupling_mm_per_s": 0.75, "Vzz_1e21_V_per_m2": -1.71, "asymmetry": 0, "Vzz_axis": "along c (towards a neighbouring Se)"}}}, "ground_state": {"method": "r²SCAN+rVV10", "program": "dft", "energy_above_hull_meV_per_atom": 0, "magnetic_order": "none"}, "notes_on_the_results": {"notes": ["By Löwdin's projections, Sb's valence shell holds 1.42 s and 2.64 p electrons, of which the p orbital along the axis of Vzz holds 0.88 electrons, and the two across it 0.88 each on average. These counts move charge from anions to cations, so they compare only between sites with like neighbours, and to about 0.03 electron. In our tests an imbalance of under 0.2 electron followed the gradient poorly. In a few test crystals an s electron was worth about −19 mm/s of shift, and a p electron +1."]}, "run_times": {"this_property": ["r²SCAN+rVV10 single point with electric field gradients (16 atoms, 108 k-points): 16 s on 16 vCPUs (AMD EPYC).", "r²SCAN+rVV10 single point (16 atoms, 108 k-points): 22 s on 16 vCPUs (AMD EPYC).", "Together these used 10 vCPU-minutes."]}}